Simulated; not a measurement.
{"formula": "Ba3PtGa2", "space_group": "C2/c", "property": "plasma frequency and Fermi velocity", "method": {"name": "r²SCAN", "program": "The DFT code and BoltzTraP2 26.3.1", "known_error": "In our tests on 28 metals, its plasma frequencies missed the measured ones by 13% in the median and were mostly too high, most of all in the magnets Fe and FeSn, at 1.7 and 2.6 times the measured."}, "notes": ["BoltzTraP2 interpolated the bands from 3459 irreducible k-points. The sums over the Fermi surface are at 300 K, without spin–orbit coupling. The plasma frequency is Drude's, unscreened. All electrons are taken to have one mean free path λ, which isn't calculated. Correlations that make electrons heavier are left out."], "values": {"plasma_frequency_eV": 1.99, "rms_fermi_velocity_1e5_m_per_s": 3.45, "resistivity_times_mean_free_path_1e-16_ohm_m2": 46.3, "lowest_plasma_frequency_eV": 1.3, "highest_plasma_frequency_eV": 2.88, "resistivity_times_mean_free_path_along_best_axis_1e-16_ohm_m2": 24.1, "resistivity_times_mean_free_path_along_worst_axis_1e-16_ohm_m2": 94.4}, "structure": {"cell": {"a": 10.643, "b": 11.067, "c": 6.997, "beta": 104.19}, "sites": [["Ba", "4e", 0, 0.0877, 0.25], ["Ba", "8f", 0.1602, 0.392, 0.0609], ["Pt", "4e", 0, 0.7948, 0.25], ["Ga", "8f", 0.167, 0.289, 0.5832]], "relaxed_in": "r²SCAN", "starting_structure": "a calculated one from the Alexandria database"}, "ground_state": {"method": "r²SCAN", "program": "dft", "energy_above_hull_meV_per_atom": 29, "magnetic_order": "none"}, "notes_on_the_results": {"notes": ["The plasma frequency is 2.88 eV at 5° from [10−1], 1.38 at 19° from [101] and 1.30 along b, with a root mean square of 1.99. On their own k-mesh, these sums have 0.43 states per eV and atom at the Fermi level.", "The resistivity times λ is 24.1 × 10⁻¹⁶ Ω m² at 6° from [10−1], 78.2 at 18° from [101] and 94.4 along b, with a harmonic mean of 46.3."]}, "run_times": {"this_property": ["r²SCAN single point with band energies, 11 runs (12 atoms, 120 k-points): from 19 s (bands at 67 k-points) to 72 s (bands at 1,153 k-points) on 16 vCPUs (AMD EPYC), summing to 8.0 min.", "BoltzTraP2, band interpolation and Boltzmann transport, 4 runs (12 atoms, 8 bands): from 2 s (161 irreducible k-points) to 6 s (1,178 irreducible k-points) on 4 vCPUs (AMD EPYC), summing to 14 s.", "BoltzTraP2, band interpolation and Boltzmann transport (12 atoms, 8 bands, 3,459 irreducible k-points): 28 s on 32 vCPUs (Intel Xeon).", "Together these used 2.4 vCPU-hours."]}}